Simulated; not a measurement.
{"formula": "Tl2CdGeTe4", "space_group": "I-42m", "property": "effective masses", "method": {"name": "r²SCAN+rVV10 without spin–orbit coupling or phonons, as the bare bands' conductivity masses, averaged over each edge's carriers at 300 K", "program": "The DFT code and BoltzTraP2 26.3.1", "known_error": "In our tests against HSE06 with spin–orbit coupling, r²SCAN's mean masses were 8% off for the electrons of 12 semiconductors and 13% off for the holes of nine, which were mostly too light."}, "notes": ["A carrier's mass is the harmonic mean over directions.", "The distance to the next band is the least at one k-point, among the states within 0.1 eV of the edge.", "Spin–orbit coupling on its heavy atoms can change the masses markedly.", "Coordinates of k are in the reciprocal axes of the conventional cell."], "caution": "Some of these results are doubtful; see the notes after them.", "values": {"electron_mass_mₑ": 0.24, "electron_masses_by_direction_mₑ": {"in the ab plane": 0.24, "along c": 0.23}, "electron_density_of_states_mass_mₑ": 0.61, "effective_density_of_conduction_states_at_300_K_per_cm3": 1.2e+19, "conduction_bottom_at": "near k = (0.5, 0.5, 0.26)", "distance_to_the_next_conduction_band_eV": 0.86, "hole_mass_mₑ": 0.45, "hole_masses_by_direction_mₑ": {"in the ab plane": 0.33, "along c": 1.9}, "hole_density_of_states_mass_mₑ": 0.58, "effective_density_of_valence_states_at_300_K_per_cm3": 1.1e+19, "valence_top_at": "zone-boundary point k = (1, 0, 0)", "distance_to_the_next_valence_band_eV": 0.51}, "structure": {"cell": {"a": 8.443, "c": 7.102}, "sites": [["Tl", "4c", 0, 0.5, 0], ["Cd", "2a", 0, 0, 0], ["Ge", "2b", 0, 0, 0.5], ["Te", "8i", 0.174, 0.174, 0.2753]], "relaxed_in": "r²SCAN+rVV10", "starting_structure": "a measured one from the Crystallography Open Database"}, "ground_state": {"method": "r²SCAN+rVV10", "program": "dft", "energy_above_hull_meV_per_atom": 0, "magnetic_order": "none"}, "notes_on_the_results": {"notes": ["HSE06 puts the conduction bottom near k = (0, 0, 0.79), so the electrons' masses may differ from these.", "The remaining notes are on the crystal's structure and ground state.", "In r²SCAN+rVV10, a gap as narrow as this crystal's is often half the real one, or less."]}, "run_times": {"this_property": ["r²SCAN+rVV10 single point with band energies, 4 runs (8 atoms, 5×5×5 k-mesh): from 18 s (bands at 1 k-point) to 30 s (bands at 220 k-points) on 4 vCPUs, summing to 92 s.", "r²SCAN+rVV10 single point with band energies, 2 runs (8 atoms, 5×5×5 k-mesh): 3 s (bands at 247 k-points) and 4 s (bands at 320 k-points) on one H100 GPU.", "r²SCAN+rVV10 single point with band energies (8 atoms, 5×5×5 k-mesh, bands at 320 k-points): 54 s on 16 vCPUs (Intel Xeon).", "BoltzTraP2, band interpolation and Boltzmann transport (8 atoms, 3 bands, 587 irreducible k-points): 15 s on 4 vCPUs (Intel Xeon).", "Together these used 22 vCPU-minutes and 8 s of an H100."]}}